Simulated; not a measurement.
{"formula": "BiHfTaO6", "space_group": "P-31c", "property": "orbital make-up of the electronic states", "method": {"name": "r²SCAN, with Löwdin's projections of the states", "program": "our DFT code", "known_error": "In our tests on 61 crystals, our DFT code and VASP agreed within 0.05 eV on a centre and 1 point on a share nine times in ten, but another choice of orbitals often changes a share by 10 to 60% of itself, and typically moves a centre by 0.1 eV, or by 0.3 for an early metal's d and 0.7 for a metal's p."}, "notes": ["Our DFT code projects the states on free atoms' orbitals, made orthogonal by Löwdin's method, and our own script averages over energy, so counts and shares are approximate.", "A shell's centre is the mean energy of the middle 80% of its filled states, over all its element's atoms, and its marks are the means around their 10% and 90% points. Its count includes its share of the bonds, so a formally empty shell has one too.", "What a shell has below the lowest energy that is counted, as in the 2s bands of N, O and F, is left out, so its count can be short.", "Energies are from the valence-band top, and states are counted down to −12 eV, or −17 for Bi 6s. A shell may have gaps between its marks, so its centre is a mean and needn't be a level. Weight in a distant band can pull a mark far out, and the centre too.", "The shares of the highest filled and the lowest empty state are means over any states that are degenerate with them. Those within 0.3 eV can differ, since a flatter band nearby can outweigh that state.", "The rest of the states lies in shells that aren't named, such as most elements' outer s, or in no orbital, as between the atoms. Most metals' empty p shells aren't projected on, so their neighbours' counts and shares take in part of that weight.", "These states are calculated without spin–orbit coupling, which would split Bi 6p, Hf 5d and Ta 5d.", "The remaining notes are on the crystal's structure and ground state.", "With spin–orbit coupling a gap in r²SCAN is usually too narrow, so it needn't be nearer the real one than the gap without."], "structure": {"cell": {"a": 5.396, "c": 9.802}, "sites": [["Bi", "2b", 0, 0, 0], ["Hf", "2c", "1/3", "2/3", 0.25], ["Ta", "2d", "2/3", "1/3", 0.25], ["O", "12i", 0.0123, 0.3704, 0.6392]], "relaxed_in": "r²SCAN", "starting_structure": "a calculated one from the Alexandria database"}, "values": {"filled_shells": {"Bi 6s": {"electrons_per_atom": 1.8, "centre_eV": -8.66, "lower_mark_eV": -10.2, "upper_mark_eV": -1.2}, "Bi 6p": {"electrons_per_atom": 1.1, "centre_eV": -4.68, "lower_mark_eV": -5.8, "upper_mark_eV": -2.6}, "Hf 5d": {"electrons_per_atom": 1.7, "centre_eV": -4.19, "lower_mark_eV": -5.7, "upper_mark_eV": -2.3}, "Ta 5d": {"electrons_per_atom": 2.3, "centre_eV": -4.66, "lower_mark_eV": -5.7, "upper_mark_eV": -2.8}, "O 2p": {"electrons_per_atom": 4.9, "centre_eV": -3.3, "lower_mark_eV": -5.4, "upper_mark_eV": -1.6}}, "shares_within_0.3_eV_of_the_valence_band_top_percent": {"O 2p": 79, "Bi 6s": 17, "the rest": 3}, "shares_within_0.3_eV_of_the_conduction_band_bottom_percent": {"Ta 5d": 45, "Bi 6p": 34, "O 2p": 9, "Hf 5d": 7, "the rest": 5}, "shares_of_the_highest_filled_state_percent": {"O 2p": 80, "Bi 6s": 18, "the rest": 2}, "shares_of_the_lowest_empty_state_percent": {"Ta 5d": 47, "Bi 6p": 35, "Hf 5d": 8, "O 2p": 6, "the rest": 5}}, "ground_state": {"method": "r²SCAN", "program": "our DFT code", "energy_above_hull_meV_per_atom": 70, "magnetic_order": "none"}, "notes_on_the_results": {"notes": ["The remaining notes are on the crystal's structure and ground state.", "Without spin–orbit coupling, a wide gap in r²SCAN of an oxide of Bi is typically within about 10% of the measured edge of absorption."]}, "run_times": {"this_property": ["Our DFT code, r²SCAN single point with density of states (18 atoms, 108 k-points, 864-point k-mesh for the density of states): 19 s on 16 vCPUs (AMD EPYC)."]}}